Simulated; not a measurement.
{"formula": "Ca3Cu2Ga3", "space_group": "Cmcm", "property": "optical response and colour of a metal", "method": {"name": "r²SCAN", "program": "dft", "known_error": "In our tests on 21 metals, its reflectance near 633 nm missed the measured one by 4 percentage points in the median, but by 19 to 28 in copper, TiN and AuAl₂, and in an earlier test by 38 in VN."}, "notes": ["The spectrum is that of independent particles, without local fields or spin–orbit coupling. The free electrons' damping isn't calculated, but taken as 0.1 eV. The transitions between bands are smeared by 0.1 eV, and their lifetimes, which would smooth peaks and dips, are left out.", "A reflectance is a flat surface's at normal incidence, and the colour is that of its mirror reflection in daylight. They and ε are means over polarisations. The film is free-standing and has that mean ε, and the sunlight is AM1.5G. The sphere is far smaller than the wavelength, and a value for a range is a mean over photon energy.", "r²SCAN puts the filled d bands of Cu too high, so any transitions from them begin too low, in a true metal by some tenths of an eV.", "The lowest plasmon is taken as the first energy at which ε₁ rises through zero with an ε₂ under 2, or under 5 if that zero is sharp. The strongest peak of energy loss can lie far higher. Over 8 eV ε₁ often grazes zero, so the plasmon can be many eV wide, and another zero could have counted. Its energy hasn't been tested against measurement."], "values": {"unscreened_plasma_energy_of_free_electrons_eV": 3.4, "least_unscreened_plasma_energy_over_polarisations_eV": 2.58, "polarisation_of_plasmon_and_onset": "along a", "lowest_plasmon_eV": 12.52, "interband_onset_eV": null, "reflectance_percent": {"450 nm": 55, "550 nm": 62, "633 nm": 61, "650 nm": 61}, "permittivity_at_633_nm": {"ε1": -6.8, "ε2": 17}, "interband_ε2": {"0.5 eV": 89, "0.75 eV": 62, "1 eV": 33, "1.25 eV": 20, "1.5 eV": 18, "2 eV": 17, "3 eV": 7.0, "5 eV": 4.6}, "plasmonic_quality_−ε1/ε2_at_633_nm": 0.4, "colour_CIELAB": {"L*": 83, "a*": -2, "b*": 6, "C*": 6}, "sunlight_absorbed_by_an_opaque_piece_percent": 36, "daylight_through_a_10_nm_film_percent": 29, "width_of_hyperbolic_range_eV": 0.0, "absorption_of_a_small_sphere_in_water_um2_per_um3": {"400 to 700 nm": 25, "700 to 1350 nm": 6.0}, "mean_interband_ε2_from_800_to_2500_nm": 41}, "structure": {"cell": {"a": 4.442, "b": 10.259, "c": 14.729}, "sites": [["Ca", "4c", 0, 0.112, 0.25], ["Ca", "8f", 0, 0.4082, 0.1081], ["Cu", "8f", 0, 0.2955, 0.597], ["Ga", "4c", 0, 0.8093, 0.25], ["Ga", "8f", 0, 0.1225, 0.0379]], "relaxed_in": "r²SCAN", "starting_structure": "a calculated one from the Alexandria database"}, "ground_state": {"method": "r²SCAN", "program": "dft", "energy_above_hull_meV_per_atom": 20, "magnetic_order": "none"}, "notes_on_the_results": {"notes": ["The free electrons' plasma energy is 3.40 eV (4.1 along a, 2.6 along b and 3.4 along c). The plasmon is given for light polarised along a, where the crystal conducts best. With the transitions between bands, the lowest plasmon lies at 12.52 eV, where that polarisation's ε₁ rises through zero and ε₂, with the free electrons' part, is 0.37.", "For light polarised along a, the ε₂ of the transitions between bands is already over 1 at 0.3 eV, the lowest energy that is looked at, so no onset is given. A clear window, in which it stays under 1 just above the plasmon, is looked for only where the plasmon lies under 5 eV.", "At 633 nm, depending on the polarisation, it reflects 62% along a, 58% along b and 61% along c, a contrast of 4 points.", "The absorption of a small sphere of it in water has no strong, clear peak between 0.5 and 5 eV, but rises to 101 μm² per μm³ by 5 eV. The sphere's plasmon needs ε₁ near −3.5 and a small ε₂.", "From 0.32 eV to 0.76 eV, ε₁ is negative for one polarisation and positive for another. But to count as hyperbolic it has to be larger in size than ε₂ in both, and no such range is 0.05 eV wide. Within that stretch it comes nearest at 0.52 eV, where ε is −37 + 95i along a, 15 + 77i along b and −49 + 117i along c."]}, "run_times": {"this_property": ["r²SCAN single point with independent-particle optics (16 atoms, 225 k-points, 236 bands, k·p interpolation between the k-points): 2.2 min on 16 vCPUs (AMD EPYC)."]}}